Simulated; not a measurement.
{"formula": "HoCoO3", "space_group": "Pnma", "property": "relaxed structure and ground state", "method": {"name": "revPBE", "program": "our DFT code", "in_general": "The crystal is relaxed with density functional theory in our DFT code, a plane-wave PAW code, using revPBE, a GGA functional, with spin. DFT starts from a learned potential's guess (PET-MAD or PET-OMat) where that lies near the starting structure, and from the starting structure too where the guess goes far. A few collinear magnetic orders are tried wherever a moment survives, and the relaxation keeps the starting symmetry unless such an order lowers it. All this is at 0 K, for perfectly ordered crystals, without zero-point energy, spin–orbit coupling, a Hubbard U or long-range dispersion forces.", "caveats": ["Holding 4f in the core can leave false steps in formation energy against La and Lu, which keep it in the valence. We haven't measured them in revPBE. A frozen 4f shell overstates the lanthanides' contraction. In our r²SCAN tests against measured cells, insulators' volumes were typically 2% too large with Pr or Nd and 1 to 2% too small with Dy to Tm, against 0.5% too large with Y, La or Lu.", "Our PAW files hold the 4f electrons of Ho in the core, as those of a trivalent ion, so its 4f moments and levels are left out unless a method treats that shell by name."]}, "notes": ["Ho is calculated as trivalent, with its 4f electrons held in the core, so their moment and levels are left out. Its PAW file is pslibrary's, regenerated by Quantum ESPRESSO 7.5's atomic code with an added f projector that was set by agreement with VASP.", "Holding 4f in the core can leave false steps in formation energy against La and Lu, which keep it in the valence. We haven't measured them in revPBE. A frozen 4f shell overstates the lanthanides' contraction. In our r²SCAN tests against measured cells, insulators' volumes were typically 2% too large with Pr or Nd and 1 to 2% too small with Dy to Tm, against 0.5% too large with Y, La or Lu."], "structure": {"cell": {"a": 5.527, "b": 7.423, "c": 5.164}, "sites": [["Ho", "4c", 0.0767, 0.25, 0.4778], ["Co", "4a", 0, 0, 0], ["O", "4c", 0.4683, 0.25, 0.6059], ["O", "8d", 0.1973, 0.5526, 0.6905]], "relaxed_in": "revPBE", "starting_structure": "a measured one from the Crystallography Open Database", "before_relaxation": {"space_group": "Pnma", "cell": {"a": 5.416, "b": 7.375, "c": 5.144}, "sites": [["Ho", "4c", 0.068, 0.25, 0.482], ["Co", "4a", 0, 0, 0], ["O", "4c", 0.4747, 0.25, 0.5957], ["O", "8d", 0.1999, 0.5485, 0.6952]]}}, "values": {"volume_Å3_per_atom": 10.59, "density_g_per_cm3": 8.52, "formation_energy_eV_per_atom": -2.13, "band_gap_eV": 0.4, "least_direct_gap_eV": 0.4, "magnetic_order_without_4f_moments": "none"}, "measured": ["Measured at an unlisted temperature: a = 5.416 Å, b = 7.375 Å and c = 5.144 Å (Alonso et al., Journal of Materials Chemistry 16, 1555, 2006; COD 7221402). The relaxed volume is 3.1% larger. In the measured cell, the relaxed fractional coordinates put every atom within 0.07 Å of its measured place."], "notes_on_the_results": {"notes": ["Relaxed HoCoO₃: space group Pnma, 20 atoms in the primitive cell, 10.59 Å³ per atom, 8.52 g/cm³", "Neighbours: Ho has 8 O at 2.23 to 2.59 Å [1 more O at 3.07 Å]. Co has 6 O (2 at 1.94, 2 at 1.97 and 2 at 1.98 Å) [CoO₆ octahedron]. O1 has 2 Co at 1.94 Å (146° apart) and 2 Ho at 2.23 and 2.26 Å. O2 has 2 Co at 1.97 and 1.98 Å (146° apart) and 3 Ho (1 at 2.28, 1 at 2.43 and 1 at 2.59 Å). The shortest Ho–Co distance is 2.99 Å, Ho–Ho 3.63 Å and Co–Co 3.71 Å.", "Formation energy: −2.130 eV per atom, from hcp Ho (space group P6_3/mmc), ferromagnetic hcp Co (space group P6_3/mmc) and O₂ molecules.", "Magnetism: no moments. No lower state came from starting with parallel or opposed spins. Ho's 4f moment is left out, since its 4f electrons are held in the core.", "Band gap (revPBE): 0.40 eV, direct, at Γ."]}, "run_times": {"this_calculation": ["Our DFT code, revPBE single point, 11 runs (20 atoms): from 5 s (72 k-points, light settings) to 2.2 min (72 k-points, spin-polarised, light settings) on 4 vCPUs, summing to 5.8 min.", "Our DFT code, revPBE single point, 2 runs (spin-polarised, light settings): 30 s (40 atoms, 36 k-points) and 1.8 min (20 atoms, 72 k-points) on 16 vCPUs (AMD EPYC).", "Our DFT code, revPBE relaxation (20 atoms, 96 k-points, 7 steps): 51 s on 4 vCPUs (AMD EPYC).", "Our DFT code, revPBE relaxation, 4 runs (spin-polarised, 9 steps): from 2.3 min to 6.2 min (both of those: 20 atoms, 160 k-points) on 16 vCPUs (AMD EPYC), summing to 18 min.", "Our DFT code, revPBE single point with band energies (20 atoms, 96 k-points, bands at 135 k-points): 9 s on 16 vCPUs (AMD EPYC).", "Our DFT code, revPBE single point with band energies (20 atoms, 96 k-points, bands at 4 k-points): 8 s on 4 vCPUs (AMD EPYC).", "Together these used 6.0 vCPU-hours."]}}